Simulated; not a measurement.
{"formula": "Sr2MnGe2O7", "space_group": "P-42_1m", "property": "electric field gradients and quadrupole couplings", "method": {"name": "r²SCAN+U (U = 1.7 eV on Mn)", "program": "dft", "known_error": "In our tests on 74 crystals, none a known magnet or with a U, 83 quadrupole couplings lay typically 10% from the measured ones, but small ones can be far off, and in four salts with nearly degenerate d orbitals Fe's Mössbauer splittings were mostly 1.6 to 3 times too large."}, "notes": ["The gradients are for atoms at rest. Vzz is the tensor's principal value of largest size. A coupling is the size of eQVzz/h, for the isotope's tabulated quadrupole moment Q (Stone, IAEA, INDC(NDS)-0833, 2021). A site's number counts its element's sites in the structure's order.", "The gradients are those of the magnetic state, whose order, uneven filling of the orbitals or slight distortion can give a site a gradient or an asymmetry that the structure's symmetry forbids. Where it makes a site's atoms differ, the largest is given. An NQR line leaves out the hyperfine field of that order, which would split it.", "The remaining notes are on the crystal's structure and ground state.", "In our tests on oxides of divalent Mn or Ni, the gap in r²SCAN with a U was mostly too narrow, by up to 1.8 eV.", "r²SCAN+U can choose the wrong magnetic order, or give one to a crystal that really has none."], "caution": "Some of these results are doubtful; see the notes after them.", "values": {"sites": {"Sr": {"Vzz_1e21_V_per_m2": -6.97, "asymmetry": 0.35, "isotope": "87Sr", "quadrupole_coupling_size_MHz": 51.4, "highest_NQR_line_MHz": 8.48}, "Mn": {"Vzz_1e21_V_per_m2": 1.81, "asymmetry": 0.0, "Vzz_axis": "along c", "isotope": "55Mn", "quadrupole_coupling_size_MHz": 14.4, "highest_NQR_line_MHz": 4.32}, "Ge": {"Vzz_1e21_V_per_m2": 9.41, "asymmetry": 0.85, "isotope": "73Ge", "quadrupole_coupling_size_MHz": 44.6, "highest_NQR_line_MHz": 6.97}, "O1": {"Vzz_1e21_V_per_m2": 8.51, "asymmetry": 0.54, "isotope": "17O", "quadrupole_coupling_size_MHz": 5.27, "highest_NQR_line_MHz": 1.5}, "O2": {"Vzz_1e21_V_per_m2": 9.59, "asymmetry": 0.03, "isotope": "17O", "quadrupole_coupling_size_MHz": 5.94, "highest_NQR_line_MHz": 1.78}, "O3": {"Vzz_1e21_V_per_m2": 7.9, "asymmetry": 0.15, "isotope": "17O", "quadrupole_coupling_size_MHz": 4.89, "highest_NQR_line_MHz": 1.46}}}, "structure": {"cell": {"a": 8.295, "c": 5.319}, "sites": [["Sr", "4e", 0.1661, 0.6661, 0.4941], ["Mn", "2a", 0, 0, 0], ["Ge", "4e", 0.3591, 0.8591, 0.0564], ["O", "2c", 0, 0.5, 0.8127], ["O", "4e", 0.3614, 0.8614, 0.7326], ["O", "8f", 0.0806, 0.1843, 0.7834]], "relaxed_in": "r²SCAN+U (U = 1.7 eV on Mn)", "starting_structure": "a calculated one from the Materials Project"}, "ground_state": {"method": "r²SCAN+U", "program": "dft", "energy_above_hull_meV_per_atom": 0, "magnetic_order": "antiferromagnetic"}, "notes_on_the_results": {"notes": ["By Löwdin's projections, Mn's d orbitals hold 5.25 electrons, and dxy + dx²−y² − (dxz + dyz)/2 − dz² is +0.03, with z along the axis of Vzz. These counts move charge from anions to cations, so they compare only between sites with like neighbours, and to about 0.03 electron. A positive imbalance makes Vzz more positive, but uneven p orbitals, which aren't counted, often outweigh it.", "Where the asymmetry is near 1, Vzz's sign and axis say little."]}, "run_times": {"this_property": ["r²SCAN+U single point with electric field gradients (24 atoms, 175 k-points, spin-polarised): 53 s on 16 vCPUs (AMD EPYC).", "r²SCAN+U single point (24 atoms, 175 k-points, spin-polarised): 65 s on 16 vCPUs (Intel Xeon).", "Together these used 31 vCPU-minutes."]}}